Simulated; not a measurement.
{"material": "amorphous Zr₂Al₂O₇", "defect": "interstitial Co", "method": "These results are calculated by density functional theory, in the hybrid HSE06 unless a key names another functional. The film is modelled by 6 periodic cells, with no surface, which were chosen from 8 for a low energy and a wide gap. First the learned potential PET-MAD-S 1.6 quenched them from the melt at about 60 K/ps, with springs to keep hot anions from pairing. r²SCAN then aged each by keeping whichever of over 100 local disturbances lowered it, and r²SCAN+rVV10 relaxed it to zero stress. Plain r²SCAN then relaxed its atoms once more. Each site is a random hollow of a cell. The film only relaxes about the defect, and isn't melted or annealed with it, so an impurity that was there during growth may be bonded otherwise. The search can move the defect by a bond or more, and to another place at each charge. Our plane-wave PAW DFT code relaxed each charge at fixed volume and spin, first in r²SCAN (500 eV) from distorted starts and from the neighbouring charges' structures, and then in HSE06 (450 eV) from the best of those, and at some sites also from the bond that two holes make in the cell with nothing added, at Γ. Spin–orbit coupling and zero-point motion are left out. Charged cells have Kumagai and Oba's correction, and vertical levels that of Gake et al., both in our own code, with the film's dielectric constants from perturbation theory in r²SCAN, at Γ in one to three of its cells. A carrier that is trapped away from the defect gets a point charge of its own, even in a neutral cell. Where such a neutral has one pair and no spin, the defect's point charge is shifted by the dipole of the ions' moves. With a distant carrier the correction is rough, and can be off by more than the error stated below.", "known_error": "In our tests, mostly on vacancies, H and main-group guests in oxides and nitrides, a site's thermodynamic level in HSE06 moved by 0.05 eV in VASP at the same structures (root mean square), by 0.2 in a cell four times as large, and by 0.2 with 60% more starts, which moved a mean of six sites by 0.1. Most hardly moved, and a few by 1 eV or more. Those starts moved HSE06's vertical levels by 0.4 eV, and formation energies in both HSE06 and r²SCAN by 0.2, apart from two sites in Si₃N₄. Where we compared them, HSE06's gaps of such cells lay from about 1.5 eV under measured ones (SiO₂ and AlN) to about 1 over (Nb₂O₅), so whether a level near an edge is in a real film's gap isn't settled.", "check_against_measurements": "In HSE06, eleven vertical levels in amorphous oxides were 0.9 eV from measured absorption, photoemission and detrapping energies (root mean square), which misses our bar of 0.6, though an absorption also has the attraction that these leave out. The error in a change was 1.2 eV, against 2.1 for predicting none. HSE06's thermodynamic levels in two silicate glasses failed against redox potentials in melts: under 80% of pairs were in order, and changes were worse than predicting none. A melt compensates each charge and these cells don't, and the errors follow the defect's charge, by about 1 eV for each unit.", "definitions": "A level is the Fermi level at which two relaxed charges are equal in energy, whatever barrier lies between them. A vertical level keeps the atoms of its first charge, and has no attraction between electron and hole. Each method's edges are its own highest filled and lowest empty levels of the same cell with nothing added. They can be tail states, and they and the film's own traps can lie on the miscoordinated atoms that a fast quench leaves. U is the level at which a charge gains an electron less that at which it loses one. It is given only at sites where every carrier is on or beside the defect, and the spin on the Co changes in both steps with no bond between anions made or broken, so its mean needn't be the difference of the mean levels. A carrier counts as spread if under about half of it lies in a sphere of 15 atoms' volume. So small a cell can't hold a shallow, hydrogen-like state. A state with no unpaired electron is spin-restricted. Each method has its own state of each charge, which is the lowest that it found before any correction, except that one with a spread carrier has to be 0.7 eV lower to count, and one with a carrier trapped elsewhere 0.5 eV. Charges that weren't tried can be lower, as the film itself can trap further carriers. A bond is any contact within 0.45 Å of the covalent radii's sum that no third atom bridges at over 80°. But two cations, or two anions, that have two N or O neighbours in common count as bonded only if they share a filled orbital near the gap. Formation energies have the Fermi level at the method's own valence edge, and exchange atoms with fcc Co. They leave out what the glass itself gained, where undoing the defect shows a gain. If the Co held all the change, its formal valence would be the charge. An atom's spin or share is that in its Voronoi cell. Where a state lists contacts between the film's cations, two that have an N or O neighbour in common appear only if they share a filled orbital near the gap. A real bond can be missing from that list.", "charges_tried": ["+4", "+3", "+2", "+1", "0"], "site": "6 of 6", "place_angstrom": [3.94, 3.09, 1.29], "the_host_cells_atoms_by_number_of_bonds_in_r2scan": {"Al": {"4": 12, "5": 7, "6": 1}, "O": {"2": 2, "3": 62, "4": 5, "5": 1}, "Zr": {"5": 2, "6": 11, "7": 6, "8": 1}}, "structure_before_relaxing_made_from_the_r2scan_host": {"lattice_angstrom": [[11.048, -0.117, -0.36], [-0.117, 11.041, 0.111], [-0.36, 0.111, 11.042]], "positions_angstrom": {"Al1": [9.02, 8.22, 4.74], "Al2": [2.65, 10.62, 2.35], "Al3": [5.67, 11.03, 6.75], "Al4": [3.94, 6.44, 6.28], "Al5": [9.62, 8.71, 8.34], "Al6": [8.91, 4.61, 0.63], "Al7": [7.13, 10.67, 3.68], "Al8": [0.46, 10.47, 6.82], "Al9": [2.37, 8.99, 0.42], "Al10": [9.7, 0.18, 9.19], "Al11": [9.42, 9.19, 0.56], "Al12": [5.94, 4.72, 7.82], "Al13": [8.61, 5.56, 3.72], "Al14": [2.95, 0.6, 6.79], "Al15": [5.96, 3.73, -0.02], "Al16": [3.17, 3.67, 6.39], "Al17": [4.29, 1.49, 4.34], "Al18": [1.43, 1.29, 10.84], "Al19": [8.94, 4.15, 6.28], "Al20": [6.25, 3.6, 3.49], "O21": [9.26, 1.82, 7.86], "O22": [4.35, 4.64, -0.03], "O23": [7.74, 8.59, 0.64], "O24": [0.22, 1.42, 3.34], "O25": [2.82, 5.28, 5.41], "O26": [0.23, 1.05, 9.61], "O27": [1.49, 5.88, 9.6], "O28": [1.78, 10.68, 0.77], "O29": [10.72, 8.59, 4.51], "O30": [8.55, 9.6, 3.78], "O31": [1.68, 7.55, 1.0], "O32": [3.62, 2.22, 7.44], "O33": [5.72, 3.59, 1.79], "O34": [7.41, 3.96, 7.15], "O35": [0.45, 3.9, 3.93], "O36": [10.13, 4.37, 7.55], "O37": [9.65, 5.37, 5.15], "O38": [1.59, 2.4, 1.07], "O39": [5.91, 9.32, 3.54], "O40": [2.02, 10.0, 6.14], "O41": [4.87, 10.57, 10.47], "O42": [3.09, 2.7, 4.82], "O43": [5.23, 8.0, 10.44], "O44": [5.68, 3.58, 9.15], "O45": [5.26, 7.21, 1.98], "O46": [4.41, 4.82, 7.06], "O47": [6.75, -0.06, 1.81], "O48": [1.39, 3.78, 6.79], "O49": [5.86, 2.08, 4.12], "O50": [8.96, 2.95, 1.48], "O51": [6.36, 1.15, 7.88], "O52": [6.65, 2.02, -0.24], "O53": [7.15, 5.06, 0.29], "O54": [8.7, 8.13, 6.46], "O55": [7.9, 3.97, 3.88], "O56": [1.0, 6.65, 3.8], "O57": [8.74, 3.92, 9.99], "O58": [5.43, 5.19, 3.74], "O59": [5.74, 6.82, 6.0], "O60": [4.36, 0.34, 5.65], "O61": [9.51, 10.76, 1.37], "O62": [3.49, 7.51, 7.73], "O63": [1.48, 9.86, 3.4], "O64": [1.16, 7.09, 6.46], "O65": [2.97, 2.02, 10.27], "O66": [9.52, 2.61, 5.52], "O67": [2.39, 8.85, 9.79], "O68": [6.97, 10.97, 5.52], "O69": [7.81, 7.06, 4.05], "O70": [10.34, 8.38, 1.8], "O71": [2.74, 4.47, 2.14], "O72": [0.64, 3.54, 9.71], "O73": [1.23, 1.02, 7.15], "O74": [7.97, 8.18, 8.98], "O75": [3.69, 7.66, 4.8], "O76": [0.21, 9.27, 8.04], "O77": [6.46, 6.23, 8.55], "O78": [0.48, 5.0, 0.7], "O79": [8.52, 1.05, 3.35], "O80": [5.72, 9.39, 7.47], "O81": [10.39, -0.08, 5.23], "O82": [10.4, 7.07, 8.55], "O83": [3.71, 9.41, 1.6], "O84": [3.69, 10.89, 8.27], "O85": [8.41, 0.96, 10.11], "O86": [9.07, 6.34, 10.84], "O87": [3.33, 1.05, 2.92], "O88": [9.8, 9.58, 10.03], "O89": [9.45, 5.4, 2.22], "O90": [9.04, 10.43, 7.76], "Zr91": [1.86, 2.72, 3.06], "Zr92": [5.63, 7.43, 3.99], "Zr93": [5.73, 9.27, 1.1], "Zr94": [1.75, 8.39, 4.85], "Zr95": [8.14, 1.14, 1.0], "Zr96": [4.26, 9.05, 9.01], "Zr97": [6.95, 7.81, 7.28], "Zr98": [9.71, 2.69, 3.41], "Zr99": [2.29, 4.18, 0.01], "Zr100": [0.23, 2.64, 8.04], "Zr101": [0.19, 6.7, 1.95], "Zr102": [4.57, 1.44, 9.24], "Zr103": [10.38, 5.26, 9.42], "Zr104": [4.54, 5.3, 1.92], "Zr105": [7.62, 2.53, 8.98], "Zr106": [0.82, 5.32, 5.46], "Zr107": [10.43, 10.3, 3.2], "Zr108": [8.82, 0.69, 6.12], "Zr109": [1.4, 7.54, 8.45], "Zr110": [7.1, 7.05, 10.41], "Co111": [3.94, 3.09, 1.29]}}, "gap_in_hse06_ev": 5.43, "gap_in_r2scan_ev": 4.22, "levels": [{"charges": "+4/+3", "above_valence_edge_in_hse06_ev": 1.36, "below_conduction_edge_in_hse06_ev": 4.07, "above_valence_edge_in_r2scan_ev": -0.75, "notes_on_hse06": ["Here a carrier lies mainly on the film's atoms beyond the defect's first neighbours at charge +4, in a trap that the film has anyway or that the defect made."]}, {"charges": "+3/+2", "above_valence_edge_in_hse06_ev": 0.48, "below_conduction_edge_in_hse06_ev": 4.95, "above_valence_edge_in_r2scan_ev": 0.15}, {"charges": "+2/+1", "above_valence_edge_in_hse06_ev": 3.8, "below_conduction_edge_in_hse06_ev": 1.63, "above_valence_edge_in_r2scan_ev": 2.7}, {"charges": "+1/0", "above_valence_edge_in_hse06_ev": 4.68, "below_conduction_edge_in_hse06_ev": 0.75, "above_valence_edge_in_r2scan_ev": 3.55}, {"charges": "+4/+2", "above_valence_edge_in_hse06_ev": 0.92, "below_conduction_edge_in_hse06_ev": 4.51, "above_valence_edge_in_r2scan_ev": -0.3, "notes_on_hse06": ["Here a carrier lies mainly on the film's atoms beyond the defect's first neighbours at charge +4, in a trap that the film has anyway or that the defect made."]}], "vertical_levels": [{"from_charge": "+3", "to_charge": "+2", "above_valence_edge_in_hse06_ev": 1.79, "below_conduction_edge_in_hse06_ev": 3.64}, {"from_charge": "+2", "to_charge": "+3", "above_valence_edge_in_hse06_ev": -0.72, "below_conduction_edge_in_hse06_ev": 6.15, "notes_on_hse06": ["Here it lies within the valence band."]}, {"from_charge": "+2", "to_charge": "+1", "above_valence_edge_in_hse06_ev": 5.02, "below_conduction_edge_in_hse06_ev": 0.41}, {"from_charge": "+1", "to_charge": "+2", "above_valence_edge_in_hse06_ev": 2.09, "below_conduction_edge_in_hse06_ev": 3.34}, {"from_charge": "0", "to_charge": "+1", "above_valence_edge_in_hse06_ev": 3.11, "below_conduction_edge_in_hse06_ev": 2.33}], "u_by_charge_in_hse06_ev": {"+2": 3.32, "+1": 0.88}, "states_in_hse06": [{"charge": "+4", "unpaired_electrons": 3, "carriers": "some trapped elsewhere in the film", "lowest_of_the_charges_tried_at_fermi_levels": "below 0.92 eV", "formation_energy_in_r2scan_ev": -2.72, "correction_included_in_hse06_ev": 2.07, "bonds_of_the_added_Co": "O at 2.04, O at 2.10, O at 2.10, O at 2.12, O at 2.36 Å", "new_bonds_between_anions": ["O32–O73 at 1.47 Å"], "atoms_with_most_spin": [{"atom": "Co111", "spin": 2.76}], "trapped_pairs": [{"what": "two holes, in a new bond", "mainly_on": [{"atom": "O32", "from_the_added_atom_angstrom": 5.2, "bonds": "O at 1.47, Al at 1.92, Zr at 2.68 Å"}, {"atom": "O73", "from_the_added_atom_angstrom": 5.8, "bonds": "O at 1.47, Al at 1.77, Zr at 2.23 Å"}]}], "other_minima": [{"uncorrected_energy_over_this_in_hse06_ev": 0.71, "unpaired_electrons": 3}, {"uncorrected_energy_over_this_in_hse06_ev": 0.71, "unpaired_electrons": 5}, {"uncorrected_energy_over_this_in_hse06_ev": 1.25, "unpaired_electrons": 1}, {"uncorrected_energy_over_this_in_hse06_ev": 1.73, "unpaired_electrons": 3, "carriers": "on or beside the defect"}], "unpaired_electrons_tried_in_either_method": [1, 3, 5], "starts": {"HSE06": 5, "r²SCAN": 29}, "largest_force_ev_per_angstrom": 0.032, "relaxed_positions_of_atoms_that_moved_over_0.15_angstrom": {"Al8": [0.16, 9.79, 6.48], "Al14": [3.0, 0.05, 6.73], "Al16": [3.1, 3.73, 6.27], "Al18": [1.58, 1.42, 10.76], "Al19": [9.06, 4.07, 6.41], "O26": [0.34, 1.01, 9.51], "O27": [1.31, 5.79, 9.52], "O29": [10.74, 8.72, 4.66], "O31": [1.51, 7.63, 0.92], "O32": [3.33, 2.28, 7.5], "O33": [5.59, 3.41, 1.73], "O36": [10.25, 4.26, 7.73], "O38": [1.71, 2.51, 1.04], "O39": [6.02, 9.28, 3.46], "O40": [1.9, 9.85, 6.15], "O41": [5.08, 10.42, 10.44], "O43": [5.17, 7.88, 10.53], "O46": [4.46, 4.7, 6.96], "O47": [6.58, 0.1, 1.82], "O48": [1.32, 3.82, 6.66], "O49": [5.83, 1.94, 3.89], "O65": [3.45, 1.58, 10.78], "O72": [1.51, 3.12, 9.63], "O73": [2.12, 1.48, 7.26], "O81": [10.59, 0.08, 5.37], "O84": [3.79, 10.76, 8.29], "O85": [8.52, 1.06, 10.14], "O87": [3.46, 1.03, 2.81], "Zr94": [1.86, 8.28, 4.67], "Zr96": [4.3, 8.86, 9.01], "Zr99": [2.26, 4.34, 0.0], "Zr100": [0.41, 2.65, 8.09], "Zr102": [4.8, 1.11, 9.4], "Zr103": [10.24, 5.39, 9.47], "Co111": [5.03, 1.47, 1.48]}}, {"charge": "+3", "unpaired_electrons": 4, "carriers": "on or beside the defect", "formation_energy_in_r2scan_ev": -3.47, "correction_included_in_hse06_ev": 1.5, "bonds_of_the_added_Co": "O at 1.81, O at 1.96, O at 2.01, O at 2.10, O at 2.12 Å", "atoms_with_most_spin": [{"atom": "Co111", "spin": 3.18}, {"atom": "O65", "spin": 0.32, "from_the_added_atom_angstrom": 1.8, "bonds": "Co at 1.81, Al at 1.99, Zr at 2.15 Å"}, {"atom": "O47", "spin": 0.13, "from_the_added_atom_angstrom": 2.0, "bonds": "Co at 1.96, Al at 2.00, Zr at 2.13, Zr at 2.33 Å"}, {"atom": "O33", "spin": 0.11, "from_the_added_atom_angstrom": 2.0, "bonds": "Al at 1.85, Al at 1.98, Co at 2.01, Zr at 2.23 Å"}], "unpaired_electrons_tried_in_either_method": [0, 2, 4], "starts": {"HSE06": 2, "r²SCAN": 21}, "largest_force_ev_per_angstrom": 0.018, "relaxed_positions_of_atoms_that_moved_over_0.15_angstrom": {"Al18": [1.54, 1.45, 10.85], "Al19": [9.08, 4.06, 6.42], "O26": [0.19, 1.15, 9.75], "O27": [1.28, 5.76, 9.52], "O31": [1.54, 7.58, 0.9], "O33": [5.55, 3.34, 1.78], "O36": [10.25, 4.26, 7.75], "O38": [1.71, 2.53, 1.1], "O39": [5.98, 9.3, 3.4], "O41": [4.99, 10.48, 10.42], "O47": [6.47, 0.21, 1.82], "O53": [7.06, 5.08, 0.42], "O65": [3.52, 1.61, 10.92], "O71": [2.73, 4.63, 2.13], "O72": [1.71, 3.02, 9.67], "O87": [3.62, 1.02, 2.73], "Zr99": [2.24, 4.35, 0.01], "Zr100": [0.44, 2.61, 8.16], "Zr102": [4.69, 1.36, 9.13], "Zr103": [10.22, 5.42, 9.46], "Co111": [5.07, 1.45, 1.25]}}, {"charge": "+2", "unpaired_electrons": 3, "carriers": "on or beside the defect", "lowest_of_the_charges_tried_at_fermi_levels": "above 0.92 eV and below 3.80 eV", "formation_energy_in_r2scan_ev": -3.32, "correction_included_in_hse06_ev": 0.78, "bonds_of_the_added_Co": "O at 2.04, O at 2.06, O at 2.09, O at 2.12, O at 2.32 Å", "atoms_with_most_spin": [{"atom": "Co111", "spin": 2.76}], "unpaired_electrons_tried_in_either_method": [1, 3], "starts": {"HSE06": 1, "r²SCAN": 14}, "largest_force_ev_per_angstrom": 0.035, "relaxed_positions_of_atoms_that_moved_over_0.15_angstrom": {"Al18": [1.6, 1.44, 10.82], "Al19": [9.07, 4.07, 6.42], "O27": [1.3, 5.81, 9.54], "O33": [5.59, 3.42, 1.74], "O36": [10.26, 4.29, 7.73], "O38": [1.72, 2.52, 1.08], "O41": [5.01, 10.46, 10.41], "O47": [6.56, 0.1, 1.79], "O49": [5.84, 2.02, 3.97], "O65": [3.47, 1.61, 10.77], "O72": [1.61, 3.11, 9.65], "O87": [3.5, 1.03, 2.79], "Zr99": [2.25, 4.36, 0.01], "Zr100": [0.42, 2.61, 8.14], "Zr103": [10.24, 5.42, 9.46], "Co111": [5.03, 1.47, 1.39]}}, {"charge": "+1", "unpaired_electrons": 2, "carriers": "on or beside the defect", "lowest_of_the_charges_tried_at_fermi_levels": "above 3.80 eV and below 4.68 eV", "formation_energy_in_r2scan_ev": -0.62, "correction_included_in_hse06_ev": 0.29, "bonds_of_the_added_Co": "O at 2.17, O at 2.22, O at 2.26, O at 2.35 Å", "atoms_with_most_spin": [{"atom": "Co111", "spin": 1.98}], "unpaired_electrons_tried_in_either_method": [0, 2, 4], "starts": {"HSE06": 2, "r²SCAN": 16}, "largest_force_ev_per_angstrom": 0.013, "relaxed_positions_of_atoms_that_moved_over_0.15_angstrom": {"O65": [3.1, 1.85, 10.41], "O87": [3.44, 1.05, 2.81], "Co111": [5.02, 1.25, 0.87]}}, {"charge": "0", "unpaired_electrons": 1, "carriers": "on or beside the defect", "lowest_of_the_charges_tried_at_fermi_levels": "above 4.68 eV", "formation_energy_in_r2scan_ev": 2.93, "bonds_of_the_added_Co": "O at 1.97, O at 2.11, O at 2.25, Al at 2.51, Zr at 2.88 Å", "atoms_with_most_spin": [{"atom": "Co111", "spin": 1.58}, {"atom": "Zr102", "spin": -0.13, "from_the_added_atom_angstrom": 2.8, "bonds": "O at 1.98, O at 2.13, O at 2.21, O at 2.25, O at 2.30, O at 2.37, O at 2.47 Å"}, {"atom": "Zr99", "spin": -0.11, "from_the_added_atom_angstrom": 2.9, "bonds": "O at 1.99, O at 2.08, O at 2.13, O at 2.13, O at 2.19, O at 2.25, Co at 2.88 Å"}, {"atom": "Al15", "spin": -0.1, "from_the_added_atom_angstrom": 2.5, "bonds": "O at 1.84, O at 1.86, O at 1.89, O at 1.92, O at 1.94, Co at 2.51 Å"}], "other_minima": [{"uncorrected_energy_over_this_in_hse06_ev": -0.13, "unpaired_electrons": 3, "carriers": "some trapped elsewhere in the film"}, {"uncorrected_energy_over_this_in_hse06_ev": 0.17, "unpaired_electrons": 1}], "unpaired_electrons_tried_in_either_method": [1, 3], "starts": {"HSE06": 3, "r²SCAN": 18}, "largest_force_ev_per_angstrom": 0.04, "relaxed_positions_of_atoms_that_moved_over_0.15_angstrom": {"Al18": [1.34, 1.14, 10.9], "O22": [4.35, 5.0, -0.05], "O28": [1.58, 10.56, 0.9], "O33": [5.41, 3.51, 1.73], "O38": [1.85, 2.4, 1.01], "O41": [5.04, 10.52, 10.43], "O52": [6.79, 2.1, -0.22], "O55": [7.86, 3.95, 3.66], "O65": [2.98, 1.24, 10.33], "O72": [0.84, 3.54, 9.68], "O84": [3.88, 10.88, 8.18], "Zr99": [2.31, 4.36, 0.0], "Zr104": [4.47, 5.44, 1.9], "Co111": [4.07, 2.2, 0.76]}}]}